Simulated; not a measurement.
{"material": "amorphous SiO₂/largely crystalline HfO₂ with an oxide layer of 75% Ge and 25% Pr", "family": "dipole layers between amorphous silica and largely crystalline hafnia", "design": {"dopant": "Ge", "codopant": "Pr", "share": 25}, "added_cations_1e14_per_cm2": {"Ge": 5.44, "Pr": 1.81}, "method": "Learned potentials made this structure. NEP89 quenched the two films, and PET-MAD relaxed them, and then, with every mass set to 25 u, melted the middle of the stack at 5000 K, held it at 3200 K for 4.5 ps, cooled it to 1400 K in 9 ps and then to 100 K, and relaxed it. r²SCAN in our DFT code at 500 eV (PAW, Γ point, dipole correction) then relaxed it for up to 12 steps, towards 0.12 eV/Å. Atoms tagged 0 stayed where the potentials put them, and those tagged 2 moved as one body. The undoped stacks' and crystalline oxides' values were calculated beforehand in our DFT code, with the same PAW files. A threshold shift is the vacuum step of a blank, which is the same stack with a layer of HfO₂, less this stack's. The learned potential is poor for open 4f shells, so it melted La in place of Pr, and only the DFT relaxation tells the two apart. There Pr is trivalent, with its 4f electrons held in the core, so their levels are left out of the gap.", "check_against_measurements": "This method missed its check: for six elements, differences between mean shifts were 0.32 V off, where 0.25 was allowed and predicting no change gives 0.44. That supports a large change's direction, and not its size. The other quantities are unchecked. No measured shift was compared for Ge. No measured shift was compared for Pr.", "limits": "There is no silicon channel, gate metal or fixed charge, and the layer was put at the interface by hand. The potentials have no explicit long-range electrostatics. PET-MAD's energies favour large dipoles more than r²SCAN's do, so it probably exaggerates differences between layers. The slab's free faces can set its gap. The melt's height is fixed by an assumed volume for each oxide, which the added thickness mostly repeats.", "note": "This is one small glass. Its step scatters from glass to glass by 0.6 to 1.2 V, depending on the layer, so only the mean of many is a prediction. A state's shares are as our DFT code divides it among the atoms, and another division would give other shares.", "caution": "Some of these results are doubtful; see the notes after them.", "zero_of_the_shifts": "The blank only adds HfO₂ to HfO₂, which should shift nothing, yet its vacuum step lies 0.26 ± 0.05 V from that of the stack with no layer, for an unknown cause. So the zero of these shifts is unsure by about that much, and those from the blank were mostly more negative than the measured ones. This layer's mean shift is negative from the blank and positive from the stack with no layer, so the calculation doesn't show which way it moves a threshold.", "threshold_shift_of_all_cells_V": {"mean": -0.194, "standard_error": 0.071, "cells": 126, "mean_from_the_stack_with_no_layer": 0.079}, "r2SCAN": {"vacuum_step_hafnia_less_silica_eV": -0.893, "slab_gap_eV": 3.74, "highest_filled_state_shares": {"O": 0.96, "Si": 0.0, "Hf": 0.04, "Ge": 0.0, "Pr": 0.0}, "lowest_empty_state_shares": {"O": 0.59, "Si": 0.04, "Hf": 0.11, "Ge": 0.23, "Pr": 0.03}, "threshold_shift_V": -0.402, "largest_force_left_eV_per_angstrom": 0.288, "dopants": {"Ge": {"effective_coordination_number": 3.93, "oxygen_bond_angstrom": 1.76, "share_of_its_oxygens_on_Si": 0.25, "share_of_its_oxygens_on_Hf": 0.55}, "Pr": {"effective_coordination_number": 5.67, "oxygen_bond_angstrom": 2.395, "share_of_its_oxygens_on_Si": 0.23, "share_of_its_oxygens_on_Hf": 0.62}}, "Si_O_Si_bridges": 42, "oxygens_on_one_Si": 12, "O_O_bonds": 0}, "structure_from_the_learned_potentials": {"cell_angstrom": [10.5, 10.5, 29.0], "elements": "O O Si O O O O Si O O O Si O O O Si O Si Si O O O O O O O Si O Si Si O O O Si O O Si O Si O Si O O O O Si O O Si O Si O O O O Si O O Si O O Si Si O O Si Si O Si Si O O O O Hf O O O O O O O O O Hf Hf O Hf Hf O O Hf O Hf O O O Hf O Hf Hf O O O O O O Hf Hf O O O Hf Hf O O Hf O Hf O O Hf O O O Hf O O O O Hf Hf O Hf O O O Hf O O O O Hf Hf O O O Ge O Ge Ge O Ge Ge Ge O O O O Pr O O Pr O O O O", "tags": "10001001100001100100101100100110101011111001100111110011100001001111001122121112221222121112211211212121222122111212121122221221111222112111212111111111111111111111111", "positions_angstrom": [[6.378, 9.037, 9.812], [10.329, 9.98, 5.362], [3.38, 1.358, 6.065], [6.757, 5.049, 8.259], [1.07, 9.772, 9.725], [6.169, 8.656, 5.562], [4.841, 9.188, 7.744], [5.759, 8.681, 14.057], [4.497, 5.264, 13.006], [3.032, 5.545, 5.137], [8.821, 7.913, 5.438], [7.364, 7.682, 6.106], [7.902, 3.769, 6.29], [8.286, 7.217, 10.102], [2.954, 1.558, 10.048], [0.332, 0.782, 6.181], [10.494, 8.426, 7.47], [4.19, 2.034, 9.053], [10.331, 9.633, 8.56], [9.469, 2.91, 8.286], [9.179, 4.781, 10.219], [4.723, 3.605, 8.886], [5.318, 5.855, 10.536], [5.406, 0.945, 9.286], [10.488, 4.592, 6.582], [1.016, 7.548, 5.172], [10.131, 3.661, 9.563], [3.54, 8.05, 5.8], [9.413, 3.357, 6.726], [4.68, 6.491, 11.939], [8.304, 2.211, 12.132], [0.295, 0.471, 7.784], [10.491, 2.531, 10.654], [10.304, 8.426, 5.84], [3.19, 7.078, 11.616], [1.853, 0.997, 5.745], [0.966, 10.038, 12.793], [5.586, 7.637, 12.777], [2.436, 0.0, 10.322], [6.841, 4.106, 13.233], [9.909, 2.014, 12.082], [9.912, 2.078, 5.858], [6.963, 6.157, 5.802], [6.677, 3.625, 10.611], [0.944, 4.48, 9.048], [3.625, 4.202, 5.903], [1.872, 6.428, 7.303], [0.872, 8.408, 12.777], [7.732, 8.4, 9.189], [3.72, 9.556, 9.996], [5.87, 4.585, 9.584], [10.219, 0.422, 12.21], [3.558, 1.579, 7.672], [3.666, 2.724, 5.214], [2.737, 2.836, 13.039], [5.104, 9.83, 9.202], [7.313, 9.14, 14.46], [4.324, 0.111, 5.598], [2.386, 6.914, 5.819], [5.187, 4.408, 6.271], [7.48, 7.823, 7.705], [9.325, 6.26, 10.882], [4.714, 9.126, 6.143], [2.556, 3.998, 7.127], [0.38, 6.775, 10.646], [6.869, 2.926, 12.059], [5.477, 4.523, 14.074], [2.289, 10.496, 11.951], [6.7, 4.818, 6.648], [1.29, 4.928, 7.538], [8.959, 6.232, 12.422], [8.861, 9.588, 9.184], [6.37, 5.672, 23.798], [1.12, 8.426, 22.038], [0.994, 10.308, 16.213], [1.112, 5.698, 21.847], [1.842, 4.339, 15.316], [1.612, 2.035, 18.957], [7.921, 7.312, 16.708], [4.624, 8.428, 22.026], [4.622, 0.453, 21.841], [6.37, 0.422, 23.794], [1.288, 9.663, 18.209], [2.868, 5.674, 23.792], [9.873, 9.546, 22.336], [8.118, 1.709, 23.431], [2.773, 4.561, 20.072], [8.119, 6.958, 23.428], [10.299, 2.984, 18.7], [2.967, 9.959, 20.149], [4.949, 7.23, 18.477], [4.62, 1.711, 23.425], [4.619, 3.177, 22.036], [4.914, 0.478, 19.714], [6.058, 4.463, 20.161], [9.87, 8.111, 23.863], [4.8, 3.252, 14.786], [8.145, 0.1, 19.606], [6.368, 8.113, 23.85], [4.4, 5.698, 19.717], [4.62, 6.963, 23.42], [10.14, 4.387, 20.108], [6.368, 2.863, 23.86], [8.484, 2.642, 17.682], [1.116, 3.174, 22.035], [9.867, 5.669, 23.798], [8.126, 8.423, 22.038], [2.963, 8.421, 18.315], [9.865, 4.293, 22.328], [9.866, 2.861, 23.856], [4.656, 2.122, 18.538], [2.689, 7.114, 19.847], [1.003, 0.298, 19.812], [2.866, 4.294, 22.328], [9.856, 9.579, 20.226], [2.873, 8.113, 23.849], [6.099, 6.348, 17.036], [9.873, 0.42, 23.807], [6.414, 3.374, 18.565], [4.765, 4.677, 17.868], [2.867, 2.862, 23.855], [2.873, 9.545, 22.324], [8.125, 0.447, 21.85], [4.621, 5.698, 21.843], [4.447, 9.838, 18.068], [1.118, 1.709, 23.427], [2.874, 0.421, 23.792], [9.729, 1.476, 19.778], [0.311, 1.812, 16.706], [6.388, 9.671, 20.185], [4.139, 1.646, 13.718], [6.37, 4.294, 22.33], [8.116, 3.17, 22.036], [1.117, 6.96, 23.427], [6.79, 1.632, 19.629], [3.308, 1.194, 15.624], [8.117, 5.697, 21.846], [1.091, 5.813, 19.703], [6.057, 5.576, 15.145], [2.625, 9.095, 16.273], [1.115, 0.451, 21.846], [10.391, 6.45, 15.908], [6.376, 9.546, 22.325], [4.405, 10.038, 16.055], [8.023, 10.032, 17.653], [8.715, 0.921, 15.184], [10.391, 7.076, 18.592], [1.507, 3.915, 13.581], [2.526, 6.616, 17.192], [1.478, 6.962, 11.986], [9.197, 2.347, 16.061], [1.269, 5.551, 13.023], [7.609, 10.252, 15.925], [1.333, 5.641, 16.446], [9.597, 7.593, 17.134], [9.996, 9.045, 16.245], [0.076, 2.957, 13.243], [7.282, 4.972, 17.689], [1.169, 0.029, 14.29], [3.063, 3.01, 17.258], [5.627, 1.968, 12.435], [9.208, 3.859, 15.298], [8.487, 5.783, 14.49], [1.016, 4.571, 17.855], [5.242, 8.148, 15.541], [6.104, 0.622, 16.085], [4.774, 10.02, 13.899]]}, "structure_after_r2SCAN": {"cell_angstrom": [10.5, 10.5, 29.0], "elements": "O O Si O O O O Si O O O Si O O O Si O Si Si O O O O O O O Si O Si Si O O O Si O O Si O Si O Si O O O O Si O O Si O Si O O O O Si O O Si O O Si Si O O Si Si O Si Si O O O O Hf O O O O O O O O O Hf Hf O Hf Hf O O Hf O Hf O O O Hf O Hf Hf O O O O O O Hf Hf O O O Hf Hf O O Hf O Hf O O Hf O O O Hf O O O O Hf Hf O Hf O O O Hf O O O O Hf Hf O O O Ge O Ge Ge O Ge Ge Ge O O O O Pr O O Pr O O O O", "tags": "10001001100001100100101100100110101011111001100111110011100001001111001122121112221222121112211211212121222122111212121122221221111222112111212111111111111111111111111", "positions_angstrom": [[6.381, 9.031, 9.81], [10.329, 9.98, 5.362], [3.38, 1.358, 6.065], [6.757, 5.049, 8.259], [1.081, 9.781, 9.731], [6.169, 8.656, 5.562], [4.841, 9.188, 7.744], [5.558, 8.331, 13.97], [4.253, 5.005, 12.798], [3.032, 5.545, 5.137], [8.821, 7.913, 5.438], [7.364, 7.682, 6.106], [7.902, 3.769, 6.29], [8.217, 7.167, 10.131], [2.97, 1.544, 10.054], [0.332, 0.782, 6.181], [10.494, 8.426, 7.47], [4.201, 2.032, 9.048], [10.331, 9.633, 8.56], [9.469, 2.91, 8.286], [9.128, 4.726, 10.231], [4.723, 3.605, 8.886], [5.312, 5.738, 10.474], [5.415, 0.936, 9.245], [10.488, 4.592, 6.582], [1.016, 7.548, 5.172], [10.118, 3.653, 9.562], [3.54, 8.05, 5.8], [9.413, 3.357, 6.726], [4.53, 6.279, 11.812], [8.206, 1.989, 11.993], [0.295, 0.471, 7.784], [10.47, 2.477, 10.606], [10.304, 8.426, 5.84], [3.081, 6.906, 11.422], [1.853, 0.997, 5.745], [0.94, 9.97, 12.778], [5.43, 7.359, 12.662], [2.447, -0.007, 10.334], [6.625, 3.908, 12.963], [9.822, 1.947, 12.0], [9.912, 2.078, 5.858], [6.963, 6.157, 5.802], [6.709, 3.447, 10.444], [0.93, 4.479, 9.048], [3.625, 4.202, 5.903], [1.872, 6.428, 7.303], [0.906, 8.351, 12.684], [7.728, 8.367, 9.207], [3.738, 9.558, 10.022], [5.902, 4.516, 9.548], [10.239, 0.384, 12.156], [3.558, 1.579, 7.672], [3.666, 2.724, 5.214], [2.543, 2.614, 12.84], [5.112, 9.824, 9.203], [7.133, 8.558, 14.432], [4.324, 0.111, 5.598], [2.386, 6.914, 5.819], [5.187, 4.408, 6.271], [7.48, 7.823, 7.705], [9.229, 6.193, 10.934], [4.714, 9.126, 6.143], [2.556, 3.998, 7.127], [0.275, 6.699, 10.66], [6.755, 2.674, 11.865], [5.248, 4.226, 13.819], [2.318, 10.48, 11.994], [6.7, 4.818, 6.648], [1.29, 4.928, 7.538], [8.879, 6.113, 12.471], [8.875, 9.542, 9.206], [6.001, 4.947, 23.668], [0.75, 7.701, 21.908], [0.45, 9.754, 16.104], [0.742, 4.973, 21.716], [1.659, 3.901, 15.22], [1.284, 1.353, 18.824], [7.568, 6.65, 16.554], [4.254, 7.703, 21.896], [4.253, -0.272, 21.711], [6.001, -0.303, 23.664], [0.807, 9.011, 18.045], [2.498, 4.948, 23.662], [9.503, 8.821, 22.205], [7.749, 0.984, 23.301], [2.403, 3.906, 20.01], [7.749, 6.233, 23.298], [9.99, 2.324, 18.582], [2.596, 9.254, 19.97], [4.62, 6.584, 18.365], [4.25, 0.986, 23.294], [4.249, 2.451, 21.905], [4.583, -0.188, 19.569], [5.662, 3.728, 20.012], [9.5, 7.386, 23.733], [4.658, 2.907, 14.468], [7.813, -0.615, 19.542], [5.998, 7.388, 23.72], [4.018, 5.028, 19.571], [4.25, 6.238, 23.289], [9.779, 3.708, 19.979], [5.998, 2.138, 23.729], [8.172, 2.047, 17.58], [0.746, 2.449, 21.905], [9.498, 4.944, 23.668], [7.756, 7.698, 21.908], [2.624, 7.891, 18.1], [9.496, 3.568, 22.198], [9.497, 2.136, 23.726], [4.298, 1.442, 18.372], [2.305, 6.433, 19.534], [0.649, -0.381, 19.675], [2.497, 3.569, 22.198], [9.516, 8.895, 20.132], [2.504, 7.387, 23.719], [5.75, 5.74, 16.919], [9.504, -0.305, 23.677], [6.023, 2.677, 18.405], [4.308, 4.051, 17.72], [2.498, 2.137, 23.725], [2.503, 8.82, 22.194], [7.756, -0.278, 21.72], [4.252, 4.973, 21.712], [4.188, 9.208, 17.933], [0.749, 0.984, 23.297], [2.505, -0.304, 23.662], [9.385, 0.794, 19.605], [0.04, 1.434, 16.579], [6.035, 8.986, 20.065], [3.954, 1.325, 13.428], [6.0, 3.569, 22.199], [7.747, 2.444, 21.905], [0.747, 6.235, 23.297], [6.454, 0.917, 19.425], [3.347, 0.939, 15.357], [7.748, 4.972, 21.716], [0.703, 5.185, 19.632], [5.8, 5.234, 14.945], [2.324, 8.95, 16.184], [0.746, -0.274, 21.716], [9.936, 5.583, 15.953], [6.007, 8.82, 22.194], [4.186, 9.707, 15.932], [7.979, 9.092, 17.634], [8.778, 0.056, 15.403], [9.987, 6.431, 18.524], [1.425, 3.759, 13.44], [2.149, 6.359, 16.765], [1.414, 6.842, 11.957], [8.842, 1.748, 15.951], [1.296, 5.468, 13.059], [7.462, 9.477, 15.962], [1.058, 5.124, 16.363], [9.228, 6.943, 17.052], [9.783, 8.178, 15.931], [-0.14, 3.012, 13.133], [6.845, 4.31, 17.537], [1.01, -0.145, 14.313], [2.663, 2.401, 17.121], [5.496, 1.71, 12.157], [8.392, 3.002, 14.929], [8.205, 5.217, 14.391], [0.853, 4.045, 17.792], [4.872, 7.811, 15.368], [6.068, -0.022, 16.235], [4.732, 9.761, 13.783]]}, "notes_on_the_results": {"known_limit": "Where our DFT code holds a lanthanide's 4f shell in the core, it uses pslibrary's PAW files with an added f projector. That projector was set by agreement with VASP, so a repeat in VASP isn't wholly independent. "}, "run_times": ["melt and quench of 2 cells with the learned potential PET-MAD, 64 runs (167 atoms): 2,354 to 7,652 s each on 4 vCPUs (AMD EPYC, Intel Xeon).", "r²SCAN relaxation in our DFT code, 128 runs (167 atoms): 115 to 1,089 s each on 16 vCPUs (AMD EPYC, Intel Xeon).", "HSE06 single point in our DFT code, 4 runs (167 atoms): 449 to 905 s each on 16 vCPUs (AMD EPYC, Intel Xeon)."]}